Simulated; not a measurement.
{"formula": "SnGeS2", "space_group": "Pmc2_1", "property": "Seebeck coefficient against doping and temperature", "of": {"carriers": "electrons"}, "method": {"name": "Boltzmann equation at a constant relaxation time, on HSE06's bands with spin–orbit coupling, as our own script fitted them to its levels and r²SCAN's", "program": "The DFT code and BoltzTraP2 26.3.1", "known_error": "In our only tests with gaps over 1 eV in r²SCAN, on three oxides and TiCoSb, whose gaps reach 2.2 eV, it fell short of all 14 measured coefficients, typically by a third. Our checks add no k-points between the lines that a note describes, so a value can occasionally be off by several times what they show, above all where many bands cross near an edge, as in a supercell."}, "notes": ["Each mass is that of one parabolic band with as many electrons and the same conductivity or Seebeck coefficient.", "The values without an axis are for grains of all orientations side by side.", "While one sign of carrier conducts, the coefficient depends on how the relaxation time changes with energy, and not on its length. The second set of values has scattering in proportion to the density of states, which in doped crystals missed measurements by more, nearly always falling short, and sometimes had the wrong sign.", "Doping only moves the Fermi level in the static crystal's bands, which is crude at 10²¹ per cm³. Phonon drag and polarons are left out, and whether the crystal can be so doped or so heated isn't calculated."], "caution": "Some of these results are doubtful; see the notes after them.", "structure": {"cell": {"a": 3.777, "b": 4.446, "c": 10.802}, "sites": [["Sn", "2a", 0, 0.1217, 0], ["Ge", "2b", 0.5, 0.3877, 0.2381], ["S", "2a", 0, 0.262, 0.7571], ["S", "2b", 0.5, 0.273, 0.4552]], "relaxed_in": "r²SCAN+rVV10", "starting_structure": "a calculated one from the Open Quantum Materials Database"}, "values": {"net_doping_per_cm3": [1e+18, 1e+19, 1e+20, 1e+21], "seebeck_coefficient_microvolt_per_K": {"300 K": [-470, -277, -113, -40], "600 K": [-567, -370, -185, -76], "900 K": [-628, -432, -242, -107]}, "seebeck_coefficient_with_scattering_by_density_of_states_microvolt_per_K": {"300 K": [-403, -213, -71, -5], "600 K": [-507, -311, -137, -19], "900 K": [-564, -368, -181, -40]}, "seebeck_coefficient_by_axis_microvolt_per_K": {"a": {"300 K": [-460, -267, -106, -40], "600 K": [-560, -364, -182, -82], "900 K": [-626, -431, -243, -118]}, "b": {"300 K": [-470, -277, -112, -35], "600 K": [-564, -367, -181, -68], "900 K": [-621, -424, -234, -96]}, "c": {"300 K": [-477, -284, -118, -43], "600 K": [-575, -378, -191, -79], "900 K": [-636, -439, -249, -112]}}, "conductivity_over_relaxation_time_1e18_per_ohm_m_s": {"300 K": [0.072, 0.71, 6.5, 52], "600 K": [0.064, 0.64, 6.0, 51], "900 K": [0.059, 0.59, 5.7, 51]}, "conductivity_over_relaxation_time_by_axis_1e18_per_ohm_m_s": {"a": {"300 K": [0.05, 0.49, 4.2, 32], "600 K": [0.041, 0.41, 3.8, 33], "900 K": [0.037, 0.37, 3.6, 33]}, "b": {"300 K": [0.088, 0.88, 8.0, 57], "600 K": [0.078, 0.77, 7.3, 56], "900 K": [0.07, 0.7, 6.7, 54]}, "c": {"300 K": [0.077, 0.77, 7.5, 66], "600 K": [0.073, 0.73, 7.1, 66], "900 K": [0.07, 0.69, 6.8, 65]}}, "undoped_seebeck_coefficient_microvolt_per_K": {"600 K": -170, "900 K": -194}, "undoped_seebeck_coefficient_with_scattering_by_density_of_states_microvolt_per_K": {"600 K": 255, "900 K": 4}, "undoped_seebeck_coefficient_by_axis_microvolt_per_K": {"a": {"600 K": 369, "900 K": 201}, "b": {"600 K": -360, "900 K": -386}, "c": {"600 K": -565, "900 K": -380}}, "undoped_conductivity_over_relaxation_time_1e18_per_ohm_m_s": {"600 K": 2.1e-05, "900 K": 0.0026}, "undoped_conductivity_over_relaxation_time_by_axis_1e18_per_ohm_m_s": {"a": {"600 K": 2.2e-05, "900 K": 0.0025}, "b": {"600 K": 2.2e-05, "900 K": 0.0026}, "c": {"600 K": 1.9e-05, "900 K": 0.0026}}, "undoped_carriers_of_each_sign_per_cm3": {"600 K": 180000000000000.0, "900 K": 2.6e+16}, "fermi_level_above_the_conduction_band_bottom_eV": {"300 K": [-0.07, -0.01, 0.08, 0.36], "600 K": [-0.21, -0.09, 0.06, 0.35], "900 K": [-0.37, -0.19, 0.01, 0.32]}, "conductivity_mass_in_electron_masses": {"300 K": [0.39, 0.39, 0.43, 0.55], "600 K": [0.44, 0.44, 0.47, 0.55], "900 K": [0.48, 0.48, 0.49, 0.56]}, "seebeck_mass_in_electron_masses": {"300 K": [0.84, 0.85, 0.9, 1.3], "600 K": [0.89, 0.89, 0.91, 1.3], "900 K": [0.95, 0.96, 0.98, 1.3]}, "highest_power_factor_over_relaxation_time_1e10_W_per_m_K2_s": {"300 K": 8.5, "600 K": 30, "900 K": 59}, "doping_at_that_power_factor_per_cm3": {"300 K": 7e+19, "600 K": 1e+21, "900 K": 1e+21}, "seebeck_coefficient_at_that_power_factor_microvolt_per_K": {"300 K": -134, "600 K": -76, "900 K": -107}, "with_a_coefficient_of_at_least_100_microvolt_per_K": {"highest_power_factor_over_relaxation_time_1e10_W_per_m_K2_s": {"600 K": 22}, "doping_at_that_power_factor_per_cm3": {"600 K": 2e+20}, "seebeck_coefficient_at_that_power_factor_microvolt_per_K": {"600 K": -140}}, "gap_of_these_bands_eV": 1.28}, "ground_state": {"method": "r²SCAN+rVV10", "program": "dft", "energy_above_hull_meV_per_atom": 20, "magnetic_order": "none"}, "notes_on_the_results": {"notes": ["The bands are r²SCAN's, corrected by a fit to HSE06's own levels at 50 k-points. Near the edges the fit misses a point that is left out of it by about 4 meV, on average.", "The bands have a gap of 1.28 eV, against a gap of 1.06 eV in r²SCAN with spin–orbit coupling.", "Within 0.3 eV of their bottom, the conduction bands have minima at a point near k = (0.33, 0, 0) (2 valleys, in one spin–orbit branch), at a point near k = (0.5, 0.11, 0) (2 valleys, in one spin–orbit branch), at a point near k = (0.5, 0.11, 0) (2 valleys, in one spin–orbit branch, 0.02 eV higher) and at a point near k = (0.34, 0, 0) (2 valleys, in one spin–orbit branch, 0.08 eV higher). Here k is in the reciprocal axes of the conventional cell. Valleys with a barrier of under 15 meV between them count as one. Where the coupling parts the spins, a valley that is named for a point may lie beside it. Where two bands cross, the interpolation can make the crossing look like a valley.", "The sums count the calculated bands' states within 1.2 eV of the band edges, with BoltzTraP2's limit on the Fermi function's argument (fd._FD_XMAX) set to 60. For the second set, our script finds the mean squared velocity at each energy in bins of 0.005 meV, on up to eight randomly shifted k-meshes.", "BoltzTraP2 interpolated the bands from 1,086 k-points that symmetry leaves distinct, and misses further points near the edges by about 1 meV. The crystal's lattice planes lie up to 10.8 Å apart, so each k-point near a band edge was put on a line of 12 across the zone, at right angles to those planes. As a check, the sums were repeated with lines of half as many, and with a Fourier series that is smoother from one line to the next, each time with other random shifts. That changes the given tables of Seebeck coefficients and conductivities by 2% or less, with a coefficient's size taken as at least 86 μV/K and at most 500.", "The undoped values hang on the gap, and the coefficient above all on the assumption that electrons and holes have the same relaxation time. At 600 and 900 K the two sets disagree even in its sign, so the bands alone don't settle it. At 600 and 900 K they hold only for a perfect crystal, since a real one's defects can outnumber so few carriers. At 300 K so few carriers cross the gap that they aren't given.", "The highest power factor is sought among the dopings of 10¹⁷ to 10²¹ per cm³ that give the coefficient the carriers' own sign, and leave the Fermi level within 0.5 eV of the gap. At 600 and 900 K it is still rising at one of those limits. At 600 K its coefficient is under 100 μV/K in size, so the carriers' own conduction of heat would leave a poor thermoelectric.", "The remaining notes are on the crystal's structure and ground state.", "At its size, the gap in r²SCAN+rVV10 is typically 20 to 40% too narrow, by our tests, and can be under half the real one."]}, "run_times": {"this_property": ["r²SCAN single point, 2 runs (8 atoms): 8 s (60 k-points) and 15 s (210 k-points) on 4 vCPUs (AMD EPYC).", "r²SCAN single point with band energies, 3 runs (8 atoms, 60 k-points): from 8 s (bands at 7 k-points) to 18 s (bands at 86 k-points) on 4 vCPUs (AMD EPYC), summing to 37 s.", "r²SCAN+SOC single point with band energies, 7 runs (8 atoms, 60 k-points): from 5 s (bands at 12 k-points) to 34 s (bands at 105 k-points) on 16 vCPUs, summing to 2.1 min.", "r²SCAN+SOC single point with band energies, 2 runs (8 atoms, 60 k-points): 17 s (bands at 4 k-points) and 22 s (bands at 9 k-points) on 4 vCPUs (AMD EPYC).", "Gaussian-process model of a hybrid's correction to the bands, 3 runs: 2 to 4 s each on 4 vCPUs (AMD EPYC), summing to 8 s.", "HSE06+SOC single point with band energies, 2 runs (8 atoms, 30 k-points, light settings): 59 s (bands at 17 k-points) and 90 s (bands at 21 k-points) on 16 vCPUs (AMD EPYC).", "r²SCAN+SOC single point with band energies, 4 runs (8 atoms, 60 k-points, bands at 160 k-points): 88 s to 1.7 min each on 16 vCPUs (Intel Xeon), summing to 6.3 min.", "BoltzTraP2, band interpolation and Boltzmann transport, 3 runs (8 atoms, 16 bands): from 55 s to 65 s (both of those: 1,086 irreducible k-points) on 4 vCPUs (AMD EPYC), summing to 3.0 min.", "BoltzTraP2, band interpolation and search for valleys (8 atoms, 16 bands, 452 irreducible k-points): 19 s on 4 vCPUs (AMD EPYC).", "Together these used 3.2 vCPU-hours."]}}